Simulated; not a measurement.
{"formula": "TeCl4", "space_group": "C2/c", "property": "relaxed structure and ground state", "method": {"name": "revPBE+D3", "program": "dft", "in_general": "The crystal is relaxed with density functional theory in a plane-wave PAW code, using revPBE+D3, with spin. That is revPBE, a GGA functional, with the D3(BJ) correction for dispersion forces. DFT starts from a learned potential's guess (PET-MAD or PET-OMat) where that lies near the starting structure, and from the starting structure too where the guess goes far. A few collinear magnetic orders are tried wherever a moment survives, and the relaxation keeps the starting symmetry unless such an order lowers it. All this is at 0 K, for perfectly ordered crystals, without zero-point energy, spin–orbit coupling or a Hubbard U."}, "structure": {"cell": {"a": 16.799, "b": 10.515, "c": 14.994, "beta": 116.74}, "sites": [["Te", "8f", 0.0009, 0.2317, 0.3928], ["Te", "8f", 0.1431, 0.479, 0.821], ["Cl", "8f", 0.0004, 0.4928, 0.8795], ["Cl", "8f", -0.0002, 0.0075, 0.3766], ["Cl", "8f", 0.1145, 0.2433, 0.0585], ["Cl", "8f", 0.119, 0.2412, 0.5563], ["Cl", "8f", 0.1323, 0.246, 0.3165], ["Cl", "8f", 0.1317, 0.2537, 0.8131], ["Cl", "8f", 0.2468, 0.4934, 0.7547], ["Cl", "8f", 0.248, 0.4873, 0.9919]], "relaxed_in": "revPBE+D3", "starting_structure": "a measured one from the Crystallography Open Database", "before_relaxation": {"space_group": "C2/c", "cell": {"a": 17.076, "b": 10.404, "c": 15.252, "beta": 116.82}, "sites": [["Te", "8f", 0.0026, 0.233, 0.3911], ["Te", "8f", 0.1421, 0.4726, 0.819], ["Cl", "8f", 0.0004, 0.4872, 0.8784], ["Cl", "8f", 0.0009, 0.0115, 0.3774], ["Cl", "8f", 0.1064, 0.2408, 0.0585], ["Cl", "8f", 0.1166, 0.2384, 0.5472], ["Cl", "8f", 0.1334, 0.2482, 0.3156], ["Cl", "8f", 0.1339, 0.2503, 0.8107], ["Cl", "8f", 0.2426, 0.4855, 0.7566], ["Cl", "8f", 0.2451, 0.4745, 0.9826]]}}, "values": {"volume_Å3_per_atom": 29.57, "density_g_per_cm3": 3.03, "formation_energy_eV_per_atom": -0.736, "band_gap_eV": 3.0, "least_direct_gap_eV": 3.06, "magnetic_order": "none"}, "measured": ["Measured at an unlisted temperature: a = 17.076 Å, b = 10.404 Å, c = 15.252 Å and β = 116.82° (Buss and Krebs, Inorganic Chemistry 10, 2795, 1971; COD 4344202). The relaxed volume is 2.2% smaller. In the measured cell, the relaxed fractional coordinates put every atom within 0.19 Å of its measured place. One Te atom's 3 nearest Cl in the measured crystal lie at a mean of 2.31 Å, and in the relaxed one the same atoms lie at a mean of 2.36 Å. Either the calculation or the measurement may be at fault, since published coordinates are often much less sure than the cell."], "notes_on_the_results": {"notes": ["Relaxed TeCl₄: space group C2/c, 40 atoms in the primitive cell, 29.57 Å³ per atom, 3.03 g/cm³", "Neighbours: Te1 and Te2 have 6 Cl (3 at 2.36 to 2.38 and 3 at 2.89 to 2.93 Å) [TeCl₃ trigonal pyramid]. Cl1 and Cl5 have 3 Te at 2.89 to 2.93 Å. Cl2, Cl3, Cl4, Cl6, Cl7 and Cl8 have 1 Te at 2.36 to 2.38 Å.", "The strongest bonds, judged by their lengths, form separate Te₄Cl₁₆ groups, and the shortest contact between those is Cl–Cl at 3.62 Å.", "Formation energy: −0.736 eV per atom, from trigonal Te (space group P3_121) and Cl₂ molecules.", "Magnetism: no moments survive from a start with parallel spins.", "Band gap (revPBE+D3): 3.00 eV, indirect, from a point near k = (0.76, 0.05, −0.54) to the zone-boundary point k = (0.5, 0.5, 0). The least direct gap is 3.06 eV, at a point near k = (0, 0.44, 0). Here k is in the reciprocal axes of the conventional cell."]}, "run_times": {"this_calculation": ["The learned potential PET-MAD, first guess at the structure, which DFT may not use (40 atoms): 17 s on 4 vCPUs (AMD EPYC).", "revPBE+D3 single point (40 atoms, 15 k-points, spin-polarised): 11 s on 16 vCPUs (AMD EPYC).", "revPBE+D3 relaxation, 2 runs (40 atoms): 19 s (45 k-points, 2 steps) and 23 s (15 k-points, 7 steps) on 16 vCPUs (AMD EPYC).", "revPBE+D3 single point with band energies, 3 runs (40 atoms, 15 k-points): from 33 s (bands at 30 k-points) to 42 s (bands at 29 k-points) on 16 vCPUs, summing to 1.9 min.", "s-dftd3, D3 dispersion energies at several volumes (40 atoms): 2 s on 4 vCPUs (AMD EPYC).", "Together these used 46 vCPU-minutes."]}}